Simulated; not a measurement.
{"formula": "MnCrF5", "space_group": "C2/c", "property": "thermal expansion", "method": {"name": "the quasi-harmonic approximation to first order (Grüneisen's relation), by finite displacements in r²SCAN+U", "program": "The DFT code for the forces and stresses, with our own scripts for the phonons and their sums", "known_error": "In our test of r²SCAN on 31 insulators without moments, mostly simple and all bonded in three dimensions, which left out unsettled results, the mean coefficient near 300 K was typically 9% from the measured one, and nine in ten were within 20%."}, "notes": ["Wavevectors q are in the reciprocal axes of the conventional cell.", "The remaining notes are on the crystal's structure and ground state.", "In our tests on five chlorides and bromides, the gap in r²SCAN with a U was up to 1.5 eV too narrow. We have tested no fluoride, whose gap may be several eV too narrow.", "r²SCAN+U can choose the wrong magnetic order, or give one to a crystal that really has none."], "caution": "Some of these results are doubtful; see the notes after them.", "structure": {"cell": {"a": 8.627, "b": 6.291, "c": 7.382, "beta": 115.37}, "sites": [["Mn", "4e", 0, 0.4632, 0.25], ["Cr", "4a", 0, 0, 0], ["F", "4e", 0, 0.0905, 0.25], ["F", "8f", 0.0193, 0.2989, 0.9673], ["F", "8f", 0.2406, 0.0339, 0.628]], "relaxed_in": "r²SCAN+U (U = 1.7 eV on Mn and 1 eV on Cr)", "starting_structure": "a measured one from the Crystallography Open Database"}, "values": {"mean_linear_expansion_at_300_K_1e-6_per_K": null}, "ground_state": {"method": "r²SCAN+U", "program": "dft", "energy_above_hull_meV_per_atom": 15, "magnetic_order": "ferromagnetic", "kind_of_order_is_decided_in_this_method": false}, "notes_on_the_results": {"notes": ["The expansion isn't settled, since its wavevectors have to be checked by a finer set, which would probably take longer than a run is given here. Also, at the wavevectors that were sampled some modes change so steeply with strain that by 300 K the terms which this first-order theory leaves out are large. The mode most at fault lies at 7 cm⁻¹, with 99% of its kinetic energy on F, and has a Grüneisen parameter of −731.0. Taken at face value it gives a mean linear coefficient of −79.6 × 10⁻⁶/K. The numbers that follow may be far off, and aren't counted as results. The phonons are frozen waves at one special wavevector, in a supercell of 28 atoms, with the crystal pulled and pushed by up to 0.8%. The wavevectors were chosen from the lattice alone, since none of the learned potentials could guide the choice.", "At 300 K the mean linear coefficient is −79.6 × 10⁻⁶/K: −173 along a, 50.3 along b and −125 along c. The mean coefficient is −84.4 at 100 K and −81.3 at 200 K. By 400 K its length in one direction has changed by over 1.7%, beyond which this first-order theory isn't trusted. At face value, and if the crystal stays solid, it gives −78.8 at 400 K, −78.3 at 500 K, −77.8 at 700 K, −77.6 at 1000 K, −77.5 at 1300 K and an average of −78.1 from 300 to 1000 K, which isn't counted as a result. The modes and the stiffness are kept as at 0 K, so above 300 K a real crystal's coefficient usually rises further than these do.", "At 300 K the coefficient is the mean Grüneisen parameter, −7.71, times the heat capacity, 2.66 J/(K cm³), over three times the bulk modulus, 85.9 GPa by Reuss's bound, all at the volume that zero-point motion gives at 0 K. The first two multiply to the thermal pressure coefficient, by which the pressure rises at fixed volume: −20.51 MPa/K. The full quasi-harmonic approximation, which lets the crystal soften as it swells, runs away by 300 K. Here the full approximation takes each frequency as a straight line in the strain. In our test on seven cubic crystals, a fifth to a third of its rise over the first-order value came from that simplification.", "The lowest third of the modes, at 117 cm⁻¹ on average and with 68% of their kinetic energy on F, have a Grüneisen parameter of −21.53, and add −86.3 × 10⁻⁶/K to the mean coefficient. For the middle third (239 cm⁻¹, 76% on F) those are 0.93 and 3.4, and for the highest (498 cm⁻¹, 70% on F) 1.21 and 3.2. Each parameter may be off by 0.4 or more.", "Modes with a negative Grüneisen parameter, which stiffen as the crystal swells, take 89.8 × 10⁻⁶/K from the mean coefficient, which is more than the rest adds. They lie at 19 cm⁻¹ on average, with 99% of their kinetic energy on F.", "In so low a symmetry the expansion's principal directions needn't be the cell's axes. The three principal coefficients are −173, −116 and 50.3 × 10⁻⁶/K at 300 K. The lowest lies at 2° to a, 90° to b and 66° to c, and the highest at 90° to a, 0° to b and 90° to c. At that rate β changes by −1.13° for each 1000 K.", "Zero-point motion changes the static crystal's volume by +0.47%, and warming to 300 K by a further −6.94%, which makes 12.09 Å³ per atom. That takes the bulk modulus from the static crystal's 87.5 GPa to 83.8. The heat capacity at 300 K is 20.8 J/(K·mol of atoms) at constant volume, and 32.3 at constant pressure.", "The calculated modes' frequencies follow, in cm⁻¹ at the volume of 0 K, with each one's Grüneisen parameter under an even pressure in brackets. At q = (1/2, 1/2, 0): 17 (−298), 66 (3.51), 79 (−5.26), 92 (1.04), 99 (−0.88), 114 (2.02), 122 (0.00), 125 (0.13), 140 (1.88), 146 (−0.86), 152 (1.12), 156 (1.69), 163 (0.34), 174 (0.70), 196 (0.13), 198 (1.78), 201 (1.82), 208 (0.37), 214 (0.35), 216 (1.02), 222 (1.30), 229 (0.54), 237 (1.70), 253 (0.50), 259 (0.51), 284 (0.49), 313 (0.87), 314 (1.65), 322 (0.91), 327 (0.73), 363 (1.05), 450 (1.57), 450 (1.00), 475 (1.57), 524 (1.46), 536 (1.31), 537 (1.33), 554 (1.69), 564 (1.46), 597 (1.11), 615 (1.04), 653 (0.97).", "In DFT the crystal has no imaginary mode at the wavevectors that were calculated for these numbers, at the volume that it has at rest. But in the learned potential PET-OMat, which relaxes the structure in place of DFT, the crystal has an imaginary mode of 42i cm⁻¹ at rest or under a slight strain. None of the distortions that DFT tried, which a separate search in learned potentials chose and which were frozen in with nothing relaxed, lowers its energy by as much as 0.3 meV per atom. If it has a very soft mode after all, so few wavevectors miss what that adds. Left out are defects, melting and other changes of phase, and any anharmonicity beyond the modes' shift with strain. The spins are held in their order of 0 K at every temperature, so the change of volume as that order is lost, as in Invar, is left out too, as is their heat capacity. Heat's excitation of an ion's low-lying d or f levels isn't calculated, so where such levels are unequally filled the axes can be far off.", "In its harmonic spectrum, by frozen waves, a mode at Γ or on the zone's boundary is too soft, beside the calculation's noise, to be sure of its frequency or that it's real.", "The remaining notes are on the crystal's structure and ground state.", "The magnetic order is undecided, since the lowest states are too close to rank with confidence.", "The gap depends on the order: in r²SCAN+U and on the same k-points, another state, with opposed spins and no net moment, has a gap that is 0.49 eV wider."]}, "run_times": {"this_property": ["The learned potential PET-OMat, relaxation, and quasi-harmonic phonons in supercells (14-atom unit cell): 2.9 min on 4 vCPUs (AMD EPYC).", "The learned potential PET-OMat, search for soft phonons and shears in small supercells, with nothing relaxed (14-atom unit cell, 6 irreducible q-points): 34 s on 4 vCPUs (AMD EPYC).", "The learned potential PET-MAD, search for soft phonons and shears in small supercells, with nothing relaxed (14-atom unit cell, 6 irreducible q-points): 53 s on 4 vCPUs (AMD EPYC).", "r²SCAN+U single point, 3 runs (spin-polarised): from 47 s (14 atoms, 288 k-points) to 2.1 min (28 atoms, 120 k-points) on 4 vCPUs, summing to 4.9 min.", "r²SCAN+U single point, 4 runs (spin-polarised): from 27 s (14 atoms, 288 k-points) to 38 s (28 atoms, 120 k-points) on 16 vCPUs (AMD EPYC), summing to 2.1 min.", "r²SCAN+U single point, 251 runs (spin-polarised): from 8 s (14 atoms, 144 k-points) to 2.0 min (28 atoms, 80 k-points) on 16 vCPUs, summing to 2.8 h.", "Together these used 46 vCPU-hours."]}}